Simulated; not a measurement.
{"title": "A matched pair for the selective deposition of TaN: Ta(NMe₂)₅, with SiMe₃(NMe₂) as the inhibitor, on TaN(100) and on SiO₂", "precursor": "Ta(NMe₂)₅ [pentakis(dimethylamido)tantalum]", "inhibitor": "SiMe₃(NMe₂) [(dimethylamino)trimethylsilane]", "co-reactant": "NH₃ [ammonia]", "series": ["Selective deposition: each precursor, after SiMe₃(NMe₂) [(dimethylamino)trimethylsilane], on two surfaces. The first is bare cubic TaN(100), distorted, and the second is amorphous SiO₂ with 4.1 OH per nm²", "Selective deposition: Ta(NMe₂)₅ [pentakis(dimethylamido)tantalum], after each inhibitor, on two surfaces. The first is bare cubic TaN(100), distorted, and the second is amorphous SiO₂ with 4.1 OH per nm²"], "method": "Plane-wave PAW DFT, on periodic slabs. Learned potentials quenched any glass and proposed the poses and paths, and r²SCAN+rVV10 refined the lowest, so it gives the structures, bond lengths and charges. The other functionals' energies are single points on those structures, with hybrids only where the slab has a gap. A lower pose or path may exist, and only a few sorts of first reaction were searched. On a layer those were up to three sorts at what is left of the surface, and one attack on the inhibitor.", "known_errors": "Such calculations failed our test of whether they predict a measured selectivity. A kinetic rule, which we fixed beforehand, turned their energies into a call of growth on one surface, on the other, or with no selectivity. It was right for 22 of 50 published cases (44%), where always saying “no selectivity” is right for 25. Of the 25 selective cases it got 6 and had 3 backwards, and it called 9 of the other 25 selective. Where all the functionals agreed it was right for 19 of 38. On 24 further cases it got 11, as does that same guess. This tests the slabs, the energies and that rule together, and says nothing of any one energy's accuracy. The simpler comparisons of rates that are given here weren't tested themselves, and neither they nor the methods' agreement should be read as a forecast of whether or where a film grows. Each surface is one small, ideal patch, which is taken to stay as it is. A rate is that of the most reactive site that was found, however scarce, so a face with few such sites can seem as reactive as one with many. Steps, grain boundaries, dirt, later reactions, the precursor's decomposition in the gas and the growth of nuclei are left out, so a ratio of first steps' rates isn't a film's selectivity. This method's transition states missed our check against measurements: r²SCAN+rVV10 put 18 of 19, mostly of small molecules on silicon and metals, lower against the gas than experiments do, and was off by 0.38 eV on average (76% of their mean size, or 3.7 decades in a rate at 250 °C), and rev-vdW-DF2 by 0.30 eV (59%). A second check judged r²SCAN+rVV10's mean errors by pass marks that we fixed beforehand. Its measurements are mostly of small molecules, and its desorptions mostly of weakly bound ones, near 200 K. The 55 free-energy barriers to desorption from metals were 22% off, mostly too high, which passes, but is no better than guessing one value for all (rev-vdW-DF2 was 30% off, mostly too low, and misses). Without Au and Ag r²SCAN+rVV10's error is 32%, which would miss. The 31 on bare oxides and graphite were 18% off, which passes (rev-vdW-DF2 was 29% off, and misses). The 20 prefactors of desorption were 1.5 decades off, mostly too high, which only just passes, but is no better than guessing one value for all. The 16 free-energy barriers to a first reaction on metals were 26% off, mostly too low, which misses (rev-vdW-DF2 was 26% off, mostly too low, and misses). The 14 free-energy barriers to a layer's decomposition on metals were 51% off, mostly too high, which misses, and is no better than guessing one value for all (rev-vdW-DF2 was 50% off, and misses). The worst was four times too high, in a perfect layer that left its fragments no free site, and 3 more layers gave no value. The 10 chances that a precursor reacts at a collision were 4.2 decades off, too high in 8, which misses, and is no better than guessing one value for all (rev-vdW-DF2 was 4.0 decades off, too high in 8, and misses). About half of those references are our estimates from the dose that saturates a face, whereas the calculation is for its best site. The 12 chances that H₂ or CH₄ reacts at a collision with a metal were 1.6 decades off, too high in 12, which passes (rev-vdW-DF2 was 1.0 decades off, too high in 10, and passes). The 43 full layers' densities were 27% off, which misses. On metals the outcome was right for 42 of 43 molecules that react on heating, and 18 of 27 that leave whole, which misses. Another 5 of its slowest cases hadn't ended. No rate was checked for a precursor of Mo, Ru or Hf, on a native oxide, or for any precursor on a layer. The TaN(100) slab isn't in its lowest form. The values here count from the slab as it was prepared, unless they say otherwise. We didn't test whether a state has taken a lower form. Our TaN(100) has only three planes, which may be too few. The SiO₂ slab isn't in its lowest form. The values here count from the slab as it was prepared, unless they say otherwise.", "definitions": "Energies are electronic ones, in eV, with no zero-point term. A binding energy, a top and a reaction energy count from the surface and the molecule apart, and are negative where they lie lower. A reaction's top is its highest saddle, or what stands in for one, and its products may lie higher still. Its barrier is that top above the whole molecule's bound state, as it's given. No barrier was searched between that state and the gas or a path's start, so the desorption barrier is taken as the binding's size. A reaction's values are those of the site where its path was followed, and its product may lie lower at another. A table of the fastest reaction's rates takes each method's own fastest at each temperature. But on a layer each reaction's way in from the gas was followed too, and gives the top where it's the harder step. A layer's loss counts from the intact layer, with any co-reactant apart. It's that of one of the better-held molecules, so a weaker one may go sooner, and the last ones later. A method that has no value for it is given r²SCAN+rVV10's in the fates. Those and the uptakes are a freshly dosed layer's, before any co-reactant. A star marks what is bound to the surface, and ·H a molecule or ligand that has taken up a hydrogen.", "rates": {"about": "Rates are by transition-state theory, from each named method's energies on r²SCAN+rVV10's structures, with a value for each temperature. The spread is the range of the methods' logarithms. rev-vdW-DF2 and optB88-vdW are close kin, so their agreement shows little. Gases are ideal, with their translation, rigid rotation, symmetry number and spin. Calculated vibrations are r²SCAN+rVV10's harmonic ones, of the whole molecule and of the surface's light atoms that it engages. A small imaginary one counts as real, and any under 50 cm⁻¹ is raised to that. Estimated vibrations come from a rule of ours, which turns a gas's rigid motions into soft vibrations and is fitted to calculated ones, so their prefactors are only typical ones. On 919 calculated states, most of them outside that fit, it misses the free energy's thermal part by 12% on average (about 13-fold in a rate at 280 °C), and by far more with bulky ligands, so it's shifted to match a like calculated state where there is one. For a bulky precursor that is bonded or reacting on an insulator's layer, that shift instead comes from fits of ours to how tightly its structure is held, made on about 4,000 calculated states. With each face left out in turn, they miss those states' thermal part by 5% on average (about threefold in a rate at 250 °C). They're less sure in the most crowded states, and at a top that is no saddle. On a conductor's layer the same fits are used, and are less sure, since they were made on insulators. They're corrected there by half of their mean miss on the clean face, for that precursor or else for others. Every site is taken to cover 0.2 nm², to match the calculated one, to ignore its neighbours and to trap each molecule that strikes it while it's empty. Desorption follows from that by detailed balance. “At once” marks a constant over kT/h, about 10¹³ s⁻¹, where this theory fails and no spread is given. A reaction's rate is how fast an unreacted site is converted for good, if that were its only reaction. A product can fall back until its by-product leaves, or until a further step uses it up, which is assumed to take a second. Only the time that a site spends unreacted is counted, so a rate can exceed that step's. A layer's group that leaves as a molecule counts as lost only once it's in the gas. An H atom that splits off an arriving molecule on a metal is assumed not to return. The rate includes the wait for a molecule, so it can't exceed the collisions, and methods that all reach that limit may still differ on the barrier. Tunnelling, other conformers and a weakly bound molecule's free gliding are left out, so the spread isn't the whole error. These are single steps on an ideal face, and not rates of growth.", "celsius": [150, 250, 350], "pressures_Pa": {"precursor": 10, "inhibitor": 100, "co-reactant": 100}}, "surfaces": {"TaN(100)": {"is": "bare cubic TaN(100), distorted", "note": "Real cubic TaN has vacancies. This perfect, thin slab distorts, which lifts one top N in four and lowers the energy by about 0.17 eV for each top Ta. That pattern is this cell's, not a measured one, and an adsorbate can change it.", "work_function_eV": {"r²SCAN+rVV10": 3.34}}, "SiO₂": {"is": "amorphous SiO₂ with 4.1 OH per nm²", "note": "This is one patch of 1.5 nm² of one glass, whose sites differ from each other and from other patches'. It has strained small rings, and hollows about 5 Å deep.", "slab's_band_edges_from_the_vacuum_eV": {"r²SCAN+rVV10": {"highest_filled": -8.15, "lowest_empty": -1.93}, "HSE06-D3(BJ)": {"highest_filled": -9.09, "lowest_empty": -1.75}}}}, "precursor_on_the_clean_surfaces": {"TaN(100)": {"cell": "1.54 nm², 96 atoms before the gas, 3×3 k-points and 510 eV", "doubts": ["Some of these results are doubtful; see the notes after them."], "whole_molecule": {"held_by": "1 bond between its Ta and the face's N and 3 bonds between its N and the face's Ta", "shortest_distances_Å": {"its Ta to the face's N": 1.99, "its N to the face's Ta": 2.21}, "its_most_stretched_bond": "Ta–N, by 21%", "bader_charge_of_the_bound_molecule_e": -0.54, "binding_energy_eV": {"r²SCAN+rVV10": -3.36, "rev-vdW-DF2": -2.42, "optB88-vdW": -2.8, "spread": "0.94 eV (28%)"}, "vibrations": "calculated", "desorption": {"log10_prefactor_per_second_at_250_C": 23.8, "log10_rate_constant_per_second": {"r²SCAN+rVV10": [-14.8, -7.4, -2.4], "rev-vdW-DF2": [-3.5, 1.7, 5.3], "optB88-vdW": [-8.1, -2.0, 2.2], "spread": [11.3, 9.1, 7.7]}}}, "fastest_reaction_by_r²SCAN+rVV10_at_250_C": {"equation": "Ta(NMe₂)₅ → Ta(NMe₂)₄* + NMe₂*", "doubts": ["Some of these results are doubtful; see the notes after them."], "sort": "scission of its Ta–NMe₂ bond", "lengths_at_its_top_Å": {"Ta–N, parting": 3.96}, "bader_charge_of_the_gas's_atoms_at_its_end_e": -0.87, "reaction_energy_eV": {"r²SCAN+rVV10": -5.32, "rev-vdW-DF2": -4.28, "optB88-vdW": -4.69, "spread": "1.04 eV (20%)"}, "vibrations": "calculated", "log10_prefactor_per_second_at_250_C": 14.4, "notes_on_the_results": {"doubts": ["One of its bonds parts where no saddle was located, so its saddle is that of another stage."]}}, "notes_on_the_results": {"doubts": ["The face has rearranged under the bound molecule, in that 2 of its Ta–N bonds parted. The binding includes that, and no barrier to it was searched for.", "The bound molecule has a bond far longer than in the gas (Ta–N, by 21%), so it's only loosely called whole.", "The single point of the bound molecule has a force of 0.13 eV/Å, where the run that made its structure had 0.03. That run had no spin, and the single point has moments.", "The program warned of the electronic state or energy of the bound molecule (changed order)."]}}, "SiO₂": {"cell": "1.45 nm², 101 atoms before the gas, 1×1 k-points and 540 eV", "whole_molecule": {"held_by": "2 hydrogen bonds between its N and the face's H", "shortest_distances_Å": {"its N to the face's H": 1.66}, "its_most_stretched_bond": "Ta–N, by 6%", "bader_charge_of_the_bound_molecule_e": 0.17, "binding_energy_eV": {"r²SCAN+rVV10": -1.24, "rev-vdW-DF2": -1.12, "optB88-vdW": -1.49, "HSE06-D3(BJ)": -1.28, "ωB97M-V": -1.2, "spread": "0.37 eV (30%)"}, "vibrations": "calculated", "desorption": {"log10_prefactor_per_second_at_250_C": 19.8, "log10_rate_constant_per_second": {"r²SCAN+rVV10": [5.8, 8.5, 10.3], "rev-vdW-DF2": [7.3, 9.7, 11.3], "optB88-vdW": [2.9, 6.1, 8.3], "HSE06-D3(BJ)": [5.3, 8.1, 10.0], "ωB97M-V": [6.3, 8.9, 10.6], "spread": [4.4, 3.6, 3.0]}}}, "fastest_reaction_by_r²SCAN+rVV10_at_250_C": {"equation": "O–H* + Ta(NMe₂)₅ → O–Ta(NMe₂)₄* + HNMe₂", "doubts": ["Some of these results are doubtful; see the notes after them."], "sort": "exchange of its NMe₂ with the face's O–H", "lengths_at_its_top_Å": {"O–H, parting": 1.13, "H–N, forming": 1.36, "Ta–O, forming": 3.22}, "reaction_energy_with_the_by_product_in_the_gas_eV": {"r²SCAN+rVV10": -1.57, "rev-vdW-DF2": -1.45, "optB88-vdW": -1.75, "HSE06-D3(BJ)": -1.73, "ωB97M-V": -1.64, "spread": "0.30 eV (19%)"}, "vibrations": "calculated", "log10_prefactor_per_second_at_250_C": 12.9, "notes_on_the_results": {"doubts": ["Another proposed path, which might be lower, came to nothing in DFT."]}}}}, "inhibitor_on_the_clean_surfaces": {"TaN(100)": {"cell": "1.54 nm², 96 atoms before the gas, 3×3 k-points and 510 eV", "doubts": ["Some of these results are doubtful; see the notes after them."], "whole_molecule": {"held_by": "1 bond between its N and the face's Ta", "shortest_distances_Å": {"its N to the face's Ta": 2.46}, "its_most_stretched_bond": "Si–N, by 5%", "bader_charge_of_the_bound_molecule_e": -0.03, "binding_energy_eV": {"r²SCAN+rVV10": -1.44, "rev-vdW-DF2": -1.11, "optB88-vdW": -1.23, "spread": "0.33 eV (23%)"}, "vibrations": "calculated", "desorption": {"log10_prefactor_per_second_at_250_C": 19.9, "log10_rate_constant_per_second": {"r²SCAN+rVV10": [4.0, 7.0, 9.1], "rev-vdW-DF2": [7.9, 10.2, 11.7], "optB88-vdW": [6.4, 9.0, 10.7], "spread": [3.9, 3.2, 2.6]}}}, "fastest_reaction_by_r²SCAN+rVV10_at_250_C": {"equation": "SiMe₃(NMe₂) → C₅H₁₄NSi* + H*, by C–H scission, on the face's metal atoms", "sort": "scission of one of its C–H bonds on the face's metal atoms", "lengths_at_its_top_Å": {"C–H, parting": 1.45}, "bader_charge_of_the_gas's_atoms_at_its_end_e": -0.99, "vibrations": "calculated", "log10_prefactor_per_second_at_250_C": 12.4}, "other_reactions": [{"equation": "SiMe₃(NMe₂) → SiMe₃* + NMe₂*", "doubts": ["Some of these results are doubtful; see the notes after them."], "notes_on_the_results": {"doubts": ["At 250 °C its product mostly falls back.", "Its saddle is very loose, or another motion's."]}}], "notes_on_the_results": {"doubts": ["The single point of the bound molecule has a force of 0.18 eV/Å, where the run that made its structure had 0.02. That run had no spin, and the single point has moments."]}}, "SiO₂": {"cell": "1.45 nm², 101 atoms before the gas, 1×1 k-points and 540 eV", "whole_molecule": {"held_by": "1 hydrogen bond between its N and the face's H", "shortest_distances_Å": {"its N to the face's H": 1.61}, "its_most_stretched_bond": "Si–N, by 3%", "bader_charge_of_the_bound_molecule_e": 0.12, "binding_energy_eV": {"r²SCAN+rVV10": -1.08, "rev-vdW-DF2": -1.06, "optB88-vdW": -1.3, "HSE06-D3(BJ)": -1.18, "ωB97M-V": -1.06, "spread": "0.24 eV (22%)"}, "vibrations": "calculated", "desorption": {"log10_prefactor_per_second_at_250_C": 18.4, "log10_rate_constant_per_second": {"r²SCAN+rVV10": [6.5, 8.8, 10.3], "rev-vdW-DF2": [6.8, 9.0, 10.5], "optB88-vdW": [4.0, 6.7, 8.6], "HSE06-D3(BJ)": [5.4, 7.9, 9.6], "ωB97M-V": [6.9, 9.1, 10.6], "spread": [2.9, 2.4, 2.0]}}}, "fastest_reaction_by_r²SCAN+rVV10_at_250_C": {"equation": "O–H* + SiMe₃(NMe₂) → O–SiMe₃* + HNMe₂", "doubts": ["Some of these results are doubtful; see the notes after them."], "sort": "exchange of its NMe₂ with the face's O–H", "lengths_at_its_top_Å": {"O–H, parting": 2.16, "H–N, forming": 1.02, "Si–O, forming": 1.93}, "reaction_energy_with_the_by_product_in_the_gas_eV": {"r²SCAN+rVV10": -0.99, "rev-vdW-DF2": -0.92, "optB88-vdW": -1.02, "HSE06-D3(BJ)": -1.01, "ωB97M-V": -1.0, "spread": "0.10 eV (10%)"}, "desorption_barrier_of_the_by_product_eV": {"r²SCAN+rVV10": 0.51, "rev-vdW-DF2": 0.47, "optB88-vdW": 0.66, "HSE06-D3(BJ)": 0.54, "ωB97M-V": 0.54, "spread": "0.19 eV (37%)"}, "vibrations": "calculated", "log10_prefactor_per_second_at_250_C": 12.1, "notes_on_the_results": {"doubts": ["An approximate top stands in for its transition state, so its rate is rough.", "Its top is a saddle that a separate search of ours found, and wasn't converged again here."]}}}}, "inhibitor_layers": {"TaN(100)": {"form": "a layer of SiC₅H₁₄N from SiMe₃(NMe₂), held by C–Ta and N–Ta bonds (SiMe₃(NMe₂) → SiC₅H₁₄N* + ½ H₂)", "doubts": ["Some of these results are doubtful; see the notes after them."], "molecules_in_the_cell": 3, "molecules_per_nm2": 1.9, "height_Å": 5.0, "bonds_to_the_face": {"C–Ta": {"for_each_molecule": 1.0, "mean_Å": 2.24}, "N–Ta": {"for_each_molecule": 1.0, "mean_Å": 2.42}}, "share_of_the_face_hidden_from_above": 0.79, "widest_opening_from_above_Å": 4.8, "widest_opening_with_one_missing_Å": 5.1, "energy_of_adding_the_first_eV": {"r²SCAN+rVV10": -2.03, "rev-vdW-DF2": -1.69, "optB88-vdW": -1.85, "spread": "0.34 eV (17%)"}, "loss_by_heat": {"equation": "C₅H₁₄NSi* → CH₂* + C₄H₁₂NSi*", "doubts": ["Only the scission of one of each molecule's Si–C bonds was searched. Its other bonds may part far sooner.", "Some of these results are doubtful; see the notes after them."], "reaction_energy_eV": {"r²SCAN+rVV10": 1.32, "rev-vdW-DF2": 1.22, "optB88-vdW": 1.17, "spread": "0.15 eV (11%)"}, "vibrations": "calculated and estimated", "log10_rate_of_crossing_its_top_per_molecule_per_second": {"r²SCAN+rVV10": [-7.3, -3.5, -0.9], "rev-vdW-DF2": [-5.8, -2.2, 0.2], "optB88-vdW": [-6.3, -2.7, -0.2], "spread": [1.5, 1.3, 1.1]}, "notes_on_the_results": {"doubts": ["By r²SCAN+rVV10 at 250 °C its product mostly falls back, so its rate of crossing is an upper limit on its decomposing by this path.", "In C₅H₁₄NSi* → CH₂* + C₄H₁₂NSi* nothing was followed to the gas. Its products lie where the path ended, which may be far above their lowest places. So the molecule may decompose nearly as fast as it crosses that top."]}}, "loss_by_NH₃": {"equation": "C₅H₁₄NSi* + NH₃ → SiMe₃(NMe₂) + NH₂*", "doubts": ["Some of these results are doubtful; see the notes after them."], "reaction_energy_with_the_by_product_in_the_gas_eV": {"r²SCAN+rVV10": 0.44, "rev-vdW-DF2": 0.23}, "vibrations": "calculated", "log10_rate_per_molecule_per_second": {"r²SCAN+rVV10": [-3.8, -0.8, 0.6], "rev-vdW-DF2": [-3.2, -0.5, 0.1], "optB88-vdW": [-3.8, -0.9, 0.1], "spread": [0.6, 0.4, 0.5]}, "notes_on_the_results": {"doubts": ["A stretch of its way has no located saddle, and a higher one may lie there.", "The layer is crowded, in that its weakest molecule gains 0.5 eV less than a lone one in r²SCAN+rVV10. Any one molecule's loss can relieve that, so a fast loss may only thin the layer.", "This is of NH₃'s binding. The single point of the bound molecule, whose energy is the one used, lies 0.05 eV below the run that made its structure, so the two are probably in different electronic states."]}}, "notes_on_the_results": {"doubts": ["The program warned of the clean slab (uncompensated moments).", "The program warned of the cell with 1 molecule (density in vacuum).", "The program warned of the cell with 2 molecules (density in vacuum).", "The single point of the cell with 3 molecules lies 0.05 eV below its relaxation's last energy, so the two are in unlike electronic states.", "The program warned of the cell with 3 molecules (density in vacuum).", "The single point of the cell with 4 molecules lies 0.06 eV below its relaxation's last energy, so the two are in unlike electronic states.", "The program warned of the cell with 4 molecules (density in vacuum).", "The program warned of the layer with a hole (density in vacuum)."]}}, "SiO₂": {"form": "a layer of SiC₃H₉ from SiMe₃(NMe₂), held by Si–O bonds, in place of some of the face's H (SiMe₃(NMe₂) + H* → SiC₃H₉* + C₂H₇N)", "molecules_in_the_cell": 4, "molecules_per_nm2": 2.8, "height_Å": 3.1, "bonds_to_the_face": {"Si–O": {"for_each_molecule": 1.0, "mean_Å": 1.67}}, "share_of_the_face_hidden_from_above": 0.79, "widest_opening_from_above_Å": 3.2, "widest_opening_with_one_missing_Å": 5.1, "face's_protons_left_in_the_cell": {"O–H": 2}, "energy_of_adding_the_first_eV": {"r²SCAN+rVV10": -1.06, "rev-vdW-DF2": -0.97, "optB88-vdW": -1.11, "HSE06-D3(BJ)": -1.12, "ωB97M-V": -1.06, "spread": "0.15 eV (14%)"}, "loss_by_heat": {"equation": "C₃H₉OSi* + H* → C₃H₁₀OSi", "doubts": ["Some of these results are doubtful; see the notes after them."], "reaction_energy_with_the_by_product_in_the_gas_eV": {"r²SCAN+rVV10": 2.16, "rev-vdW-DF2": 1.95, "optB88-vdW": 2.21, "HSE06-D3(BJ)": 2.31, "ωB97M-V": 2.17, "spread": "0.36 eV (17%)"}, "vibrations": "calculated and estimated", "log10_rate_per_molecule_per_second": {"r²SCAN+rVV10": [-5.6, -1.4, 1.1], "rev-vdW-DF2": [-3.7, -0.4, 1.9], "optB88-vdW": [-6.0, -1.5, 1.2], "HSE06-D3(BJ)": [-7.2, -2.5, 0.2], "ωB97M-V": [-5.7, -1.7, 0.8], "spread": [3.5, 2.1, 1.7]}, "notes_on_the_results": {"doubts": ["Its top has no imaginary vibration among the atoms that were moved, so it's very flat, or needs more of the face to move.", "A path with a saddle 0.28 eV lower was passed over, for its poorer product or its other stages.", "The step C₃H₉OSi* + H* → C₃H₁₀OSi uses up a cell's 2 remaining acidic H, so by itself it can take at most 2 of its 4 molecules, and only thins the layer.", "The layer is crowded, in that its weakest molecule gains 0.4 eV less than a lone one in r²SCAN+rVV10. Any one molecule's loss can relieve that, so a fast loss may only thin the layer."]}}, "loss_by_NH₃": {"equation": "C₃H₉Si* + NH₃ → C₃H₁₁NSi + H*", "doubts": ["Some of these results are doubtful; see the notes after them."], "reaction_energy_with_the_by_product_in_the_gas_eV": {"rev-vdW-DF2": 1.04, "optB88-vdW": 1.29, "HSE06-D3(BJ)": 1.15, "ωB97M-V": 1.1}, "vibrations": "calculated", "log10_rate_per_molecule_per_second": {"optB88-vdW": [-10.6, -8.4, -6.9], "HSE06-D3(BJ)": [-11.3, -8.9, -7.3], "ωB97M-V": [-11.2, -8.9, -7.3]}, "notes_on_the_results": {"doubts": ["The layer is crowded, in that its weakest molecule gains 0.4 eV less than a lone one in r²SCAN+rVV10. Any one molecule's loss can relieve that, so a fast loss may only thin the layer."]}}}}, "precursor_on_a_full_layer": {"TaN(100)": {"cell": "1.54 nm², with 159 atoms in the slab and its layer, 3×3 k-points and a cutoff of 510 eV", "whole_molecule": {"held_by": "no bond or hydrogen bond, going by distances", "shortest_distances_Å": {"its H to the face's Ta": 2.88}, "height_of_its_Ta_above_the_undisturbed_layer's_highest_heavy_atom_Å": 1.2, "bader_charge_of_the_bound_molecule_e": -0.06, "binding_energy_eV": {"r²SCAN+rVV10": -1.16, "rev-vdW-DF2": -1.0, "optB88-vdW": -1.44, "spread": "0.44 eV (38%)"}, "vibrations": "estimated", "desorption": {"log10_prefactor_per_second_at_250_C": 19.6, "log10_rate_constant_per_second": {"r²SCAN+rVV10": [7.2, 9.6, 11.2], "rev-vdW-DF2": [9.0, 11.1, 12.4], "optB88-vdW": [3.8, 6.9, 8.9], "spread": [5.2, 4.2, 3.5]}}}}, "SiO₂": {"note": "These take the layer as given, though r²SCAN+rVV10 doesn't show it to stay at 350 °C.", "cell": "1.45 nm², with 149 atoms in the slab and its layer, 1×1 k-points and a cutoff of 540 eV", "whole_molecule": {"held_by": "no bond or hydrogen bond, going by distances", "shortest_distances_Å": {"its Ta to an inhibitor's H": 3.33}, "height_of_its_Ta_above_the_undisturbed_layer's_highest_heavy_atom_Å": 3.0, "bader_charge_of_the_bound_molecule_e": 0.02, "binding_energy_eV": {"r²SCAN+rVV10": -0.66, "rev-vdW-DF2": -0.59, "optB88-vdW": -0.94, "HSE06-D3(BJ)": -0.72, "ωB97M-V": -0.76, "spread": "0.35 eV (53%)"}, "vibrations": "estimated", "desorption": {"log10_rate_constant_per_second": {"r²SCAN+rVV10": ["at once", "at once", "at once"], "rev-vdW-DF2": ["at once", "at once", "at once"], "optB88-vdW": [9.8, 11.7, 12.9], "HSE06-D3(BJ)": [12.4, "at once", "at once"], "ωB97M-V": [11.9, "at once", "at once"]}}}, "fastest_reaction_by_r²SCAN+rVV10_at_250_C": {"equation": "O–H* + Ta(NMe₂)₅ → O–Ta(NMe₂)₄* + HNMe₂", "doubts": ["Its way in between the inhibitors wasn't followed all the way from the gas, and may have a higher point."], "sort": "exchange of its NMe₂ with the face's O–H", "lengths_at_its_top_Å": {"O–H, parting": 2.44, "H–N, forming": 1.02, "Ta–O, forming": 2.69}, "reaction_energy_with_the_by_product_in_the_gas_eV": {"r²SCAN+rVV10": 1.51, "rev-vdW-DF2": 1.86, "optB88-vdW": 1.43, "HSE06-D3(BJ)": 1.52, "ωB97M-V": 1.19, "spread": "0.67 eV (44%)"}, "desorption_barrier_of_the_by_product_eV": "The products lie under 0.1 eV higher apart than where the path ended, which may be a strained state.", "vibrations": "estimated", "log10_prefactor_per_second_at_250_C": 9.5}}}, "precursor_on_a_layer_with_one_molecule_missing": {"TaN(100)": {"cell": "1.54 nm², with 138 atoms in the slab and its layer, 3×3 k-points and a cutoff of 510 eV", "whole_molecule": {"held_by": "no bond or hydrogen bond, going by distances", "shortest_distances_Å": {"its H to the face's Ta": 2.76}, "height_of_its_Ta_above_the_undisturbed_layer's_highest_heavy_atom_Å": 1.0, "bader_charge_of_the_bound_molecule_e": -0.05, "binding_energy_eV": {"r²SCAN+rVV10": -1.16, "rev-vdW-DF2": -0.93, "optB88-vdW": -1.32, "spread": "0.39 eV (34%)"}, "vibrations": "estimated", "desorption": {"log10_prefactor_per_second_at_250_C": 19.6, "log10_rate_constant_per_second": {"r²SCAN+rVV10": [7.1, 9.5, 11.2], "rev-vdW-DF2": [9.9, 11.7, 13.0], "optB88-vdW": [5.2, 8.0, 9.8], "spread": [4.7, 3.7, 3.2]}}}}, "SiO₂": {"note": "These take the layer as given, though r²SCAN+rVV10 doesn't show it to stay at 350 °C.", "cell": "1.45 nm², with 137 atoms in the slab and its layer, 1×1 k-points and a cutoff of 540 eV", "whole_molecule": {"held_by": "no bond or hydrogen bond, going by distances", "shortest_distances_Å": {"its H to an inhibitor's Si": 2.9}, "height_of_its_Ta_above_the_undisturbed_layer's_highest_heavy_atom_Å": 2.1, "bader_charge_of_the_bound_molecule_e": 0.01, "binding_energy_eV": {"r²SCAN+rVV10": -0.7, "rev-vdW-DF2": -0.61, "optB88-vdW": -1.0, "HSE06-D3(BJ)": -0.79, "ωB97M-V": -0.82, "spread": "0.39 eV (56%)"}, "vibrations": "estimated", "desorption": {"log10_rate_constant_per_second": {"r²SCAN+rVV10": [12.6, "at once", "at once"], "rev-vdW-DF2": ["at once", "at once", "at once"], "optB88-vdW": [9.1, 11.1, 12.5], "HSE06-D3(BJ)": [11.5, "at once", "at once"], "ωB97M-V": [11.2, 12.8, "at once"]}}}, "fastest_reaction_by_r²SCAN+rVV10_at_250_C": {"equation": "O–H* + Ta(NMe₂)₅ → O–Ta(NMe₂)₄* + HNMe₂", "sort": "exchange of its NMe₂ with the face's O–H", "lengths_at_its_top_Å": {"O–H, parting": 1.5, "H–N, forming": 1.08, "Ta–O, forming": 3.12}, "reaction_energy_with_the_by_product_in_the_gas_eV": {"r²SCAN+rVV10": -0.47, "rev-vdW-DF2": -0.27, "optB88-vdW": -0.66, "HSE06-D3(BJ)": -0.49, "ωB97M-V": -0.66, "spread": "0.39 eV (83%)"}, "desorption_barrier_of_the_by_product_eV": {"rev-vdW-DF2": 0.23, "optB88-vdW": 0.4, "HSE06-D3(BJ)": 0.23, "ωB97M-V": 0.5}, "vibrations": "calculated and estimated", "log10_prefactor_per_second_at_250_C": 11.3}, "other_reactions": [{"equation": "O–[C₃H₉Si]* + Ta(NMe₂)₅ → O–Ta(NMe₂)₄* + [C₃H₉Si]NMe₂, where the inhibitor's group is in square brackets", "doubts": ["Its way in between the inhibitors wasn't followed all the way from the gas, and may have a higher point."], "r²SCAN+rVV10": {"reaction_energy_with_the_by_product_in_the_gas_eV": -0.04}}]}}, "comparison": {"about": "These are calculated steps on ideal slabs, and no forecast of whether or where a film grows, even where the methods agree. A rule that we built on such steps called 22 of 50 published cases of selective deposition rightly (44%), where always saying “no selectivity” gets 25. What follows comes from the same states as the rates above. The precursor's uptake is how often an empty site gains it for at least a second. Where the bound molecule stays that long, every collision is assumed to count, less any that a calculated saddle before that state turns back. Otherwise it's the collisions times the chance of its likeliest reaction that leaves its central atom there. It has a range where a product can fall back or carry that atom off, or where the whole molecule, if it ignored its neighbours, would fill most sites but leaves within a second, as the further step that uses that state up takes a second or no time. Where r²SCAN+rVV10 has a by-product leave within that second, its calculated exit is the further step, and gives no range. By our own criterion the inhibitor stays where a lone molecule takes the layer's form within 100 s at 100 Pa, and then can't return to the gas within a second. A form that loses an H to a metal, or an acidic one to a bare metallic nitride's N or a metal's adsorbed O (whose hop to the metal is assumed), stays instead unless it's over 0.2 eV uphill in free energy, with that H adsorbed or gone as H₂ at 0.1 Pa, and always where we lack the H's energy. The layer is then taken to be complete, unless heat removes one of its molecules, or takes one over the top of a scission on a metal (other than a β hydrogen's), within a second, which may only thin it, and the precursor then has no rate. Nor has it where a form that wouldn't last crosses such a top, or loses one of two fragments other than H, sooner than it returns to the gas. Otherwise, where no form stays the surface is taken to be clean, though a few molecules may still break there, and where only another form does, whose layer wasn't calculated, the precursor has no rate. A layer is full by our own cut-off on what a further molecule gains, and a missing molecule's site is as it was before the inhibitor came. Further bonds, cross-links and reactions of a molecule's leftover ligands are left out, and only a few sorts of loss were searched. A form that has given off a by-product is assumed not to return, though on a hydroxylated oxide it might, by taking a neighbouring OH's proton.", "the_inhibitor's_fate": {"TaN(100)": {"note": "These leave out a possible way of decomposing, which wasn't searched.", "r²SCAN+rVV10": ["stays", "stays", "stays"], "rev-vdW-DF2": ["stays", "stays", "may decompose"], "optB88-vdW": ["stays", "stays", "stays"]}, "SiO₂": {"r²SCAN+rVV10": ["stays", "stays", "is thinned by heat"], "rev-vdW-DF2": ["stays", "stays", "is thinned by heat"], "optB88-vdW": ["stays", "stays", "is thinned by heat"], "HSE06-D3(BJ)": ["stays", "stays", "is thinned by heat"], "ωB97M-V": ["stays", "stays", "is thinned by heat"]}}, "log10_of_the_precursor's_uptake_on_TaN(100)_over_that_on_SiO₂": {"without the inhibitor": {"r²SCAN+rVV10": [0.0, 0.0, 0.0], "rev-vdW-DF2": [0.0, 0.0, 0.0], "optB88-vdW": [0.0, 0.0, 0.0], "spread": [0.0, 0.0, 0.0]}}, "at_250_C": {"the inhibitor": "By r²SCAN+rVV10, on TaN(100) the inhibitor stays, and on SiO₂ it stays. On TaN(100) NH₃ removes a better-held molecule of the layer in very roughly 10^1 s (C₅H₁₄NSi* + NH₃ → SiMe₃(NMe₂) + NH₂*, +0.4 eV), which may only thin it, as it's crowded. What that leaves can differ from the calculated gap. On TaN(100) the layer may decompose far sooner than calculated, by a scission that wasn't searched. On SiO₂ the inhibitor's own barrier is rough, as its top is no saddle. On SiO₂ heat removes a better-held molecule of the layer in very roughly 10^1 s (C₃H₉OSi* + H* → C₃H₁₀OSi, +2.2 eV), but that uses up the acidic H, and so only thins it. What that leaves can differ from the calculated gap. On SiO₂ one more molecule would still lower the free energy, by about 0.5 eV. On SiO₂ our full layer is denser than most measured trimethylsilyl layers on silica, so a real one may block far less. The film's own surface is like TaN(100), so in this model further doses of the inhibitor would fare on the film as they do there.", "without the inhibitor": "By r²SCAN+rVV10, on TaN(100) the precursor binds by 3.4 eV and stays, and is assumed to be taken up at every collision, which is an upper limit, as any barrier on its way in is left out. On TaN(100) its bound state already has a bond far longer than in the gas, and so is partly reacted. On TaN(100) the face has to rearrange to reach its bound state. On SiO₂ the precursor is taken up by reacting (O–H* + Ta(NMe₂)₅ → O–Ta(NMe₂)₄* + HNMe₂), at about 10^4 s⁻¹. Its calculated uptake is within tenfold on the two by all 3 methods. It's over 1 s⁻¹ on both by all 3 methods."}}, "run_times": {"about": "Measured hours of all the calculations that this pair draws on, most of which other records share. A card is a GPU.", "programs": ["dft", "dft", "PET-MAD-S 1.6.0", "simple-dftd3 1.7"], "r²SCAN+rVV10": {"core_hours": 6924.35}, "rev-vdW-DF2": {"core_hours": 311.8}, "optB88-vdW": {"core_hours": 309.8}, "HSE06-D3(BJ)": {"core_hours": 49.91, "card_hours": 0.14}, "ωB97M-V": {"core_hours": 90.31, "card_hours": 0.24}, "searches, and other runs": {"core_hours": 946.24, "card_hours": 0.25}}}